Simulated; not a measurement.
{"formula": "SrTeSe2", "space_group": "Pm", "property": "point defect", "of": {"defect": "I on Se's site", "site": ["Se", "2c", -0.0094, 0.25, 0.6492]}, "method": {"name": "HSE06 supercell at one k-point, with the atoms held where r²SCAN+rVV10 left them after a search in PBEsol, and corrected for its size", "program": "VASP 6.6.1, with our DFT code for the band gap and the permittivities, and pydefect 0.10.1 for the correction"}, "notes": ["Charges from +1 to −1 were calculated, in a supercell of 48 atoms whose images lie 11.5 Å apart. There, at one mean-value k-point, away from Γ, VASP relaxed eleven defect structures with PBEsol, and then, with r²SCAN+rVV10, the best at each charge that the defect held. A relaxation stops, often at its first step in the second functional, once it is predicted to gain under 4 meV more in the first or 8 meV in the second, and that gain is counted. One that runs out of steps may have up to 50 meV left. The size correction (after Kumagai and Oba) uses a static permittivity of 9 to 41 by axis. Of two sites it is on the one that is lowest at a charge of +1, by 0.03 eV in PBEsol. Its other charges were started only there, and on another site its levels may differ.", "Only the nearest neighbours are listed, so longer bonds may be left out.", "A shallow level's depth isn't the hybrid's own, since the model takes its mass and permittivity from the study in r²SCAN.", "The remaining notes are on the crystal's structure and ground state.", "Without spin–orbit coupling, a narrow gap in r²SCAN+rVV10 of a compound of Sb, Te, Hg or Tl can be too wide as well as too narrow.", "With spin–orbit coupling a gap in r²SCAN+rVV10 is usually too narrow, so it needn't be nearer the real one than the gap without."], "caution": "Some of these results are doubtful; see the notes after them.", "values": {"host_band_gap_eV": 0.94, "stable_charges": [1, 0], "transition_levels": [{"charges": "+1/0", "above_valence_band_eV": 0.94, "below_conduction_band_eV": 0.0, "kind": "shallow donor"}]}, "structure": {"cell": {"a": 4.434, "b": 7.746, "c": 7.077, "beta": 92.34}, "sites": [["Sr", "1a", 0, 0, 0], ["Sr", "1b", 0.0126, 0.5, 0.3013], ["Te", "1a", 0.2559, 0, 0.4734], ["Te", "1b", 0.3258, 0.5, 0.8731], ["Se", "2c", -0.0094, 0.25, 0.6492], ["Se", "2c", 0.5133, 0.2546, 0.1405]], "relaxed_in": "r²SCAN+rVV10", "starting_structure": "a calculated one from the Alexandria database"}, "ground_state": {"method": "r²SCAN+rVV10", "program": "our DFT code", "energy_above_hull_meV_per_atom": 56, "magnetic_order": "none"}, "notes_on_the_results": {"notes": ["VASP then ran HSE06 on two of the defect's structures and on the perfect cell, with the atoms held. Those are the states that were stable in r²SCAN or might become so, and the hybrid hasn't tested any other charge. The valence-band top is the perfect cell's highest level, moved by r²SCAN's step from its k-point to the true top, and the gap of 0.9 eV is HSE06's by our DFT code. These values leave out spin–orbit coupling, which narrows the ground state's gap by 0.12 eV.", "As the Fermi level rises through the gap, the defect's charge goes from +1 to 0. (+1/0) is shallow: no deeper state of its electron was found, and a hydrogen-like model with a calculated band mass of 0.28 free-electron masses binds it by under 0.01 eV. No negative state was found to be stable in the gap.", "Counting from the valence-band top, the study from r²SCAN+rVV10's energies, in the same gap, has (+1/0) shallow, under 0.01 eV from the conduction-band bottom by a hydrogen-like model.", "At a charge of +1, it has 2 Te at 3.10 to 3.19 Å and 2 Sr at 3.23 to 3.27 Å, where Se had 2 Te at 2.61 to 2.88 Å and 2 Sr at 3.14 Å.", "At a charge of 0, HSE06 leaves a force of 0.8 eV/Å, net of any in the perfect cell, on an atom of a localised state that misses being stable by 0.09 eV, so that state might gain up to some tenths of an eV by relaxing.", "At a charge of −1 the extra electrons spread widely from each of the search's usual starting structures that settled in PBEsol, whose conduction band lies too low. So four distorted starting structures were relaxed again at a k-point where that band lies 0.35 eV higher. None gave a settled structure with those electrons localised in the gap. A DX centre isn't ruled out."], "on_the_method": {"known_error": "Twenty donors' levels were 0.13 eV from measured ones on average, but the eight deeper than 0.1 eV were 0.3 off and the worst 1.2."}}, "run_times": {"this_property": ["Our DFT code, r²SCAN single point, 2 runs (8 atoms): 14 s (45 k-points) and 21 s (168 k-points) on 4 vCPUs (AMD EPYC).", "Our DFT code, r²SCAN single point with band energies (8 atoms, 90 k-points, bands at 176 k-points): 17 s on 16 vCPUs (AMD EPYC).", "Our DFT code, r²SCAN single point with band energies, 2 runs (8 atoms, 90 k-points): 19 s (bands at 20 k-points) and 25 s (bands at 30 k-points) on 4 vCPUs (AMD EPYC).", "Our DFT code, HSE06 single point with band energies (8 atoms, 72 k-points, bands at 4 k-points): 2.3 min on 16 vCPUs (AMD EPYC).", "Our DFT code, r²SCAN single point with band energies (8 atoms, 84 k-points, bands at 4 k-points): 17 s on 4 vCPUs (Intel Xeon).", "Our DFT code, r²SCAN DFPT Γ-point phonons, permittivity and Born charges with their ground state (8 atoms, 90 k-points, 420-point k-mesh for the density and further k-points of its own for the field's response): 90 s on 16 vCPUs (AMD EPYC).", "pydefect, finite-size charge corrections, 11 runs: 2 s each on 4 vCPUs (AMD EPYC), summing to 22 s.", "Its runs, timed or not, include those on the perfect crystal, and the semilocal search for the defect's structures."]}}